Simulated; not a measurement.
{"formula": "Mg3CoCl8", "space_group": "R-3m", "property": "phonon spectrum", "method": {"name": "harmonic phonons by finite displacements in r²SCAN+U+rVV10", "program": "The DFT code for the forces and phonopy 4.13 for the interpolation, with our own scripts for the force constants and sums", "known_error": "In our tests of r²SCAN on magnetic insulators, mostly with a U, the highest optical frequency at Γ, without any longitudinal shift, was typically 1% from the measured one and at worst 35% (17 crystals), and the entropy, which lacks the spins' part, up to 22% too low (4)."}, "notes": ["The force constants are from frozen waves at 8 distinct wavevectors, on a superlattice that is at least 14 Å across.", "Its magnetic state has less symmetry than its space group, as has any distortion that comes with it, which can split modes, and where it makes two kinds of one named point, the softer is listed.", "The LO–TO splitting is from Born charges and ε∞ found by perturbation theory with PBEsol+U, on the crystal as relaxed in PBEsol+U, with a U of 3.32 eV on Co, so the longitudinal modes and the highest frequency are less sure than the rest.", "The optical frequencies at Γ are without the shift of the longitudinal modes.", "The sums over the modes are given whether or not the crystal survives to each temperature, and leave out anharmonicity, thermal expansion and the spins' part.", "An instability between the calculated wavevectors could be missed, as could a weak one to a uniform strain.", "The Debye temperature is that of a Debye spectrum with the same mean frequency, and can lie far from the usual one, which rests on the sound waves.", "The dispersion's lines are in the reciprocal axes of the conventional cell, and run from Γ up to the wave that doubles the primitive cell. A point with * is interpolated, which is least sure for the lowest branches, and can make a real mode imaginary. At ζ = 0 the longitudinal modes have their shift for that direction. The moments make some equivalent directions unlike. Each line is only one of those, and its indices don't say which.", "Wavevectors q are in the reciprocal axes of the conventional cell.", "The remaining notes are on the crystal's structure and ground state.", "In our tests on five chlorides and bromides, the gap in r²SCAN with a U was up to 1.5 eV too narrow.", "r²SCAN+U+rVV10 can choose the wrong magnetic order, or give one to a crystal that really has none."], "values": {"has_imaginary_modes": false, "highest_frequency_cm-1": 380, "optical_frequencies_at_gamma_cm-1": [94, 111, 111, 127, 127, 135, 144, 144, 153, 162, 162, 176, 176, 180, 182, 190, 190, 219, 219, 236, 246, 246, 249, 250, 263, 263, 265, 265, 269, 331, 337, 337, 366], "highest_longitudinal_frequency_at_gamma_cm-1": 377, "frequencies_at_zone_boundary_cm-1": {"q = (0, 0, 3/2)": [28, 28, 59, 98, 116, 116, 125, 125, 133, 149, 149, 157, 160, 160, 184, 188, 188, 189, 189, 193, 217, 217, 235, 240, 242, 242, 246, 263, 263, 264, 264, 268, 329, 329, 348, 380], "q = (1/2, 0, 1/2)": [57, 62, 78, 84, 92, 100, 121, 139, 156, 156, 158, 160, 163, 168, 181, 184, 192, 193, 202, 205, 210, 218, 238, 239, 240, 242, 249, 255, 263, 281, 287, 295, 303, 329, 337, 372], "q = (0, 1/2, 1)": [62, 67, 82, 89, 97, 106, 120, 137, 153, 154, 160, 161, 168, 168, 173, 177, 195, 197, 204, 209, 219, 220, 235, 236, 238, 240, 244, 255, 263, 288, 291, 303, 308, 317, 336, 339]}, "dispersion_cm-1": {"(ζ, 0, 0)": {"ζ = 0": [0, 0, 0, 94, 111, 111, 127, 127, 135, 144, 144, 153, 162, 162, 176, 176, 180, 182, 190, 190, 219, 233, 236, 246, 246, 249, 250, 263, 265, 265, 269, 319, 331, 337, 366, 371], "ζ = 3/4*": [48, 50, 76, 89, 103, 108, 112, 136, 143, 155, 157, 163, 165, 173, 175, 176, 180, 190, 198, 206, 217, 224, 236, 239, 239, 241, 245, 260, 263, 264, 277, 292, 320, 334, 341, 365], "ζ = 3/2": [62, 67, 82, 89, 97, 106, 120, 137, 153, 154, 160, 161, 168, 168, 173, 177, 195, 197, 204, 209, 219, 220, 235, 236, 238, 240, 244, 255, 263, 288, 291, 303, 308, 317, 336, 339]}, "(ζ, ζ, 0)": {"ζ = 0": [0, 0, 0, 94, 111, 111, 127, 127, 135, 144, 144, 153, 162, 162, 176, 176, 180, 182, 190, 190, 219, 233, 236, 246, 246, 249, 250, 263, 265, 265, 269, 319, 331, 337, 366, 371], "ζ = 1/3*": [65, 71, 73, 100, 102, 108, 113, 136, 137, 148, 163, 165, 175, 176, 182, 191, 192, 197, 200, 200, 206, 230, 233, 236, 238, 238, 240, 253, 279, 281, 287, 301, 301, 330, 330, 352], "ζ = 1/2": [62, 67, 82, 89, 97, 106, 120, 137, 153, 154, 160, 161, 168, 168, 173, 177, 195, 197, 204, 209, 219, 220, 235, 236, 238, 240, 244, 255, 263, 288, 291, 303, 308, 317, 336, 339]}, "(0, 0, ζ)": {"ζ = 0": [0, 0, 0, 94, 111, 111, 127, 127, 135, 144, 144, 153, 162, 162, 176, 176, 180, 183, 190, 190, 219, 219, 237, 246, 246, 249, 250, 263, 263, 265, 265, 269, 337, 337, 351, 377], "ζ = 3/4*": [20, 20, 41, 96, 114, 114, 126, 126, 134, 147, 147, 155, 161, 161, 181, 181, 181, 188, 190, 190, 218, 218, 236, 244, 244, 245, 248, 263, 263, 265, 265, 269, 333, 333, 350, 378], "ζ = 3/2": [28, 28, 59, 98, 116, 116, 125, 125, 133, 149, 149, 157, 160, 160, 184, 188, 188, 189, 189, 193, 217, 217, 235, 240, 242, 242, 246, 263, 263, 264, 264, 268, 329, 329, 348, 380]}}, "density_of_states": {"bin_width_cm-1": 20, "percent_of_modes": [0, 1, 3, 4, 5, 7, 4, 7, 14, 8, 7, 10, 8, 7, 4, 3, 5, 3, 1, 0]}, "mean_frequency_cm-1": 199, "mean_frequency_by_element_cm-1": {"Mg": 248, "Co": 156, "Cl": 187}, "debye_temperature_of_the_mean_frequency_K": 383, "widest_gap_cm-1": 0, "zero_point_energy_meV_per_atom": 37.1, "vibrational_free_energy_meV_per_atom": {"50 K": 37, "100 K": 34, "200 K": 18, "298 K": -7, "600 K": -128, "1000 K": -348}, "vibrational_entropy_J_per_K_mol_atoms": {"50 K": 2.4, "100 K": 8.6, "200 K": 20.8, "298 K": 29.5, "600 K": 46.1, "1000 K": 58.7}, "isochoric_heat_capacity_J_per_K_mol_atoms": {"50 K": 5.1, "100 K": 13.5, "200 K": 20.7, "298 K": 22.9, "600 K": 24.4, "1000 K": 24.7}, "isochoric_specific_heat_at_298_K_J_per_g_K": 0.661, "mean_on_site_force_constant_N_per_m": {"Mg": 100, "Co": 104, "Cl": 82}, "rms_displacement_along_one_axis_at_298_K_Å": {"Mg": 0.124, "Co": 0.121, "Cl": 0.12}, "rms_displacement_along_one_axis_at_0_K_Å": {"Mg": 0.061, "Co": 0.05, "Cl": 0.056}, "rms_displacement_by_axis_at_298_K_Å": {"Mg": {"c": 0.149, "perpendicular to c": 0.109}, "Co": {"c": 0.147, "perpendicular to c": 0.105}, "Cl": {"c": 0.128, "perpendicular to c": 0.116}}}, "structure": {"cell": {"a": 7.209, "c": 17.446}, "sites": [["Mg", "9d", 0.5, 0, 0.5], ["Co", "3b", 0, 0, 0.5], ["Cl", "6c", 0, 0, 0.2452], ["Cl", "18h", 0.1647, 0.8353, 0.5777]], "relaxed_in": "r²SCAN+U+rVV10 (U = 2.3 eV on Co)", "starting_structure": "a calculated one from the Alexandria database"}, "ground_state": {"method": "r²SCAN+U+rVV10", "program": "dft", "energy_above_hull_meV_per_atom": 2, "magnetic_order": "antiferromagnetic"}, "notes_on_the_results": {"notes": ["The zone's boundary is listed only where a wave doubles the cell. The softest mode there has 67% of its kinetic energy on Cl, 18% on Mg and 15% on Co, and moves the atoms mostly perpendicular to c.", "The spectrum has no gap wider than 6 cm⁻¹.", "The forces are those of its calculated antiferromagnetic order at 0 K.", "The remaining notes are on the crystal's structure and ground state.", "The crystal's relaxation began in space group C2/m with 12 atoms in the primitive cell, and ended within 0.03 Å of the higher symmetry of space group R-3m.", "The spins lie 7.2 Å or more apart and hardly couple, so they would be paramagnetic at all but the lowest temperatures."]}, "run_times": {"this_property": ["r²SCAN+U+rVV10 single point, 181 runs (spin-polarised): from 18 s (24 atoms, 32 k-points) to 2.8 min (48 atoms, 16 k-points) on 16 vCPUs, summing to 2.5 h.", "PBEsol+U single point, 2 runs (24 atoms, 24 k-points, spin-polarised): 10 to 18 s each on 16 vCPUs (Intel Xeon).", "PBEsol+U single point, 2 runs (24 atoms, 12 k-points, spin-polarised, light settings): 11 to 18 s each on 4 vCPUs (Intel Xeon).", "PBEsol+U search for the lowest filling of the orbitals, 2 runs (24 atoms, 4 k-points, spin-polarised, light settings): 9 to 10 s each on 4 vCPUs (Intel Xeon).", "PBEsol+U relaxation, 3 runs (24 atoms, spin-polarised): from 9 s (18 k-points, 2 steps) to 64 s (72 k-points, 2 steps) on 16 vCPUs (Intel Xeon), summing to 2.0 min.", "PBEsol+U single point with band energies, 2 runs (24 atoms, 72 k-points, spin-polarised): 27 s (bands at 16 k-points) and 59 s (bands at 72 k-points) on 16 vCPUs (Intel Xeon).", "PBEsol+U DFPT permittivity and Born charges with their ground state (24 atoms, 24 k-points, 32-point k-mesh for the field's response in a reduced basis, spin-polarised): 5.0 min on 16 vCPUs (Intel Xeon).", "phonopy, phonon spectrum and thermal properties from given force constants (12 atoms): 5 s on 4 vCPUs (AMD EPYC).", "phonopy, phonon density of states from given force constants (12 atoms): 3 s on 4 vCPUs (AMD EPYC).", "phonopy, phonon dispersion from given force constants (12 atoms): 2 s on 4 vCPUs (AMD EPYC).", "Together these used 43 vCPU-hours."]}}